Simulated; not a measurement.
{"material": "amorphous La₀.₅Si₀.₅O₁.₅N₀.₁₇ on monolayer MoTe₂", "family": "amorphous insulators on monolayer channels", "design": {"channel": "MoTe2", "host": "Si", "guest": "La", "share": 0.5, "nitrogen": 0.1}, "what": "one periodic stack of amorphous La₀.₅Si₀.₅O₁.₅N₀.₁₇ and monolayer MoTe₂, with two interfaces", "formula": "La27Mo12H8N9O85Si27Te24", "method": "A stack is periodic, with one perfect trigonal prismatic sheet of 12 formula units between the two faces of a film of the insulator. The film was melted and quenched alone by the learned potential PET-MAD, with every mass set to 25 u, and four hydrogens on each face, which extra anions balance (two H₂O in an oxide). Restraints kept it within 21 Å, the anions apart, and each hydrogen on an anion near its face. That potential, with D3's dispersion, laid the sheet on the film and set the stack's height. Then r²SCAN+rVV10 relaxed its atoms for up to about eight steps at Γ, and r²SCAN at one other k-point lined up the sheet and the film's middle by the potentials at their atoms. The insulator's edges are medians over 6 cells of the glass alone, which PET-MAD quenched and r²SCAN relaxed. They are from PBE0 with 1/ε∞ of exact exchange, in one snapshot of PET-MAD's zero-point and 300 K vibrations. The sheet is cut from the 2H crystal, as r²SCAN+rVV10 relaxes that. Its edges are the free sheet's in HSE06, each moved as spin–orbit coupling moves r²SCAN's. The code is our DFT code, but for the crystal, the spin–orbit shifts and the glass's ε∞, which are VASP's.", "check_against_measurements": {"summary": "This method failed its check, against 20 barriers for holes by photoemission on MoS₂ and WS₂ of one or more layers. A change of insulator was 1.31 eV off (root mean square), where 0.5 was allowed and predicting no change gives 1.28. The values were 1.0 eV off, and the worst, one each of TiO₂ and ZnO, 2.5 eV. Three changes of channel on silica were 0.95 eV off, against 0.57. Six conduction edges by internal photoemission were from 0.4 eV too low to 1.4 eV too high. These figures are from before hydrogen was tethered to the anions in the melt. The channel's gap, which the barrier for electrons subtracts, is unchecked, as are the density, the permittivity and the bonds.", "properties": {}}, "caveats": ["The barriers rest on the dipoles of the film's faces, which the potential and the assumed amount of hydrogen set, and the standard errors leave that out. The potential feels no long-range field, and nothing keeps a film unpolarised. So a stack's barriers are for the film's middle, between faces whose own can differ by 2 eV. An insulator that is grown on a sheet may meet it quite differently, and its screening of the sheet's gap isn't included.", "A stack has a gap if r²SCAN gives it over 0.3 eV at its one k-point. The others are averaged in, and the mean is unsound if they are the majority.", "By our own rule, a cell is partly crystallised if its cations' strongest Bragg peak is over half a perfect crystal's. Glassy ones have 0.15 to 0.4 of it, and some lie between.", "The hybrid's gaps of these glasses can miss those of real films by about 2 eV either way. Silica's is 9.9 eV against a measured 8.9 (Afanas'ev and Stesmans, 2000).", "The quick quench leaves defects in some films, such as molecules of water, or silicon with under four anions."], "against_photoemission": "This very pair wasn't compared. In the check's SiO₂ on multilayer MoTe₂, the insulator's conduction edge over the channel's valence edge is 0.28 eV below one group's measured value. Nitrogen moves the valence edge, and this design may miss by another amount.", "this_stack": {"electron_barrier_ev": 2.391, "hole_barrier_ev": 1.952, "r2scan_gap_at_one_k_point_ev": 1.5}, "mean_of_all_stacks": {"electron_barrier_ev": 2.622, "hole_barrier_ev": 1.726, "percent_with_a_gap": 100.0}, "partly_crystallised": false, "strongest_bragg_peak_of_the_cations": 0.173, "closest_pair_across_without_hydrogen": {"atoms": "Te–O", "angstrom": 2.98}, "hydrogens_on_no_anion": 0, "oxygens_with_two_or_more_hydrogens": 2, "silicons_with_under_four_anions": 0, "quench_ps": 15.3, "structure_from_learned_potential": {"lattice_angstrom": [[12.271, 0.0, 0.0], [-6.135, 10.627, 0.0], [0.0, 0.0, 26.523]], "sites_fractional": [["Mo", 0.1594, 0.6936, 0.064], ["Te", 0.8294, 0.365, 0.9949], ["Te", 0.8276, 0.3616, 0.1305], ["Mo", 0.3263, 0.0268, 0.0629], ["Te", 0.9951, 0.6946, 0.9952], ["Te", 0.9939, 0.6958, 0.1314], ["Mo", 0.1629, 0.1945, 0.0616], ["Te", 0.8315, 0.8627, 0.9941], ["Te", 0.8296, 0.8629, 0.1288], ["Mo", 0.329, 0.5284, 0.0614], ["Te", 0.9953, 0.1974, 0.995], ["Te", 0.9962, 0.1952, 0.1296], ["Mo", 0.4944, 0.8609, 0.0616], ["Te", 0.1604, 0.5289, 0.995], ["Te", 0.163, 0.5275, 0.1303], ["Mo", 0.4961, 0.3656, 0.0606], ["Te", 0.1632, 0.0273, 0.9939], ["Te", 0.1624, 0.0294, 0.131], ["Mo", 0.6629, 0.6961, 0.0613], ["Te", 0.328, 0.3619, 0.993], ["Te", 0.3295, 0.3622, 0.1288], ["Mo", 0.8299, 0.0289, 0.0618], ["Te", 0.4959, 0.6954, 0.9931], ["Te", 0.4956, 0.695, 0.1291], ["Mo", 0.6646, 0.196, 0.0616], ["Te", 0.3234, 0.8578, 0.9967], ["Te", 0.3291, 0.8616, 0.1304], ["Mo", 0.8281, 0.5294, 0.0628], ["Te", 0.4942, 0.194, 0.9955], ["Te", 0.4967, 0.1988, 0.1271], ["Mo", 0.9973, 0.863, 0.0624], ["Te", 0.6645, 0.5307, 0.9935], ["Te", 0.6603, 0.5289, 0.1295], ["Mo", 0.9944, 0.3626, 0.0628], ["Te", 0.6634, 0.0275, 0.9944], ["Te", 0.6612, 0.0271, 0.1285], ["N", 0.5182, 0.3731, 0.6503], ["Si", 0.4554, 0.7688, 0.5799], ["O", 0.0241, 0.4097, 0.7855], ["N", 0.3075, 0.3661, 0.5277], ["Si", 0.9979, 0.5257, 0.791], ["O", 0.0109, 0.3341, 0.6897], ["O", 0.5241, 0.9274, 0.3059], ["O", 0.48, 0.9643, 0.9028], ["O", 0.8023, 0.931, 0.6192], ["La", 0.869, 0.7524, 0.3186], ["La", 0.8787, 0.0906, 0.861], ["O", 0.1099, 0.6469, 0.6743], ["Si", 0.3655, 0.2704, 0.6572], ["O", 0.1606, 0.3435, 0.3403], ["La", 0.5143, 0.5011, 0.5853], ["La", 0.6072, 0.1788, 0.8748], ["La", 0.1775, 0.0843, 0.2947], ["O", 0.1765, 0.8457, 0.8584], ["Si", 0.0461, 0.0321, 0.4322], ["O", 0.8194, 0.801, 0.5435], ["O", 0.6797, 0.0246, 0.3968], ["O", 0.6984, 0.0572, 0.6725], ["Si", 0.4502, 0.2045, 0.3552], ["La", 0.1326, 0.8416, 0.4281], ["O", 0.1309, 0.6542, 0.7956], ["O", 0.5601, 0.4753, 0.4751], ["O", 0.4569, 0.7047, 0.4336], ["O", 0.1991, 0.5444, 0.3898], ["N", 0.0866, 0.8738, 0.2864], ["O", 0.6319, 0.1088, 0.4874], ["N", 0.4345, 0.1018, 0.3086], ["O", 0.5442, 0.3534, 0.3364], ["O", 0.9835, 0.7586, 0.7174], ["O", 0.3129, 0.1905, 0.3647], ["O", 0.6973, 0.3276, 0.7951], ["Si", 0.0278, 0.218, 0.3597], ["O", 0.7334, 0.554, 0.8071], ["O", 0.6995, 0.7643, 0.4563], ["O", 0.7495, 0.8765, 0.8583], ["La", 0.2879, 0.538, 0.4885], ["O", 0.0085, 0.0697, 0.6925], ["O", 0.373, 0.7823, 0.5328], ["O", 0.8939, 0.2777, 0.5681], ["O", 0.765, 0.6122, 0.3892], ["Si", 0.2076, 0.3119, 0.576], ["O", 0.293, 0.3439, 0.6294], ["O", 0.6583, 0.6928, 0.6196], ["O", 0.538, 0.6922, 0.7971], ["La", 0.7851, 0.7635, 0.7972], ["O", 0.2918, 0.7038, 0.8701], ["O", 0.0769, 0.6395, 0.2836], ["O", 0.1984, 0.3717, 0.7449], ["La", 0.9643, 0.6923, 0.5659], ["O", 0.0242, 0.9368, 0.3847], ["O", 0.7069, 0.7941, 0.3393], ["O", 0.917, 0.9592, 0.4677], ["Si", 0.6744, 0.3978, 0.3025], ["Si", 0.0214, 0.4054, 0.5521], ["Si", 0.4389, 0.9765, 0.2796], ["O", 0.0008, 0.975, 0.7835], ["La", 0.1973, 0.0341, 0.5554], ["La", 0.12, 0.9594, 0.6904], ["O", 0.7093, 0.4868, 0.5522], ["O", 0.3025, 0.8526, 0.2687], ["O", 0.7491, 0.1284, 0.2489], ["Si", 0.2981, 0.3237, 0.761], ["O", 0.9094, 0.5051, 0.8392], ["O", 0.9238, 0.2609, 0.3682], ["Si", 0.8505, 0.5984, 0.4318], ["O", 0.0744, 0.4302, 0.4959], ["O", 0.6887, 0.3946, 0.8878], ["O", 0.3883, 0.5737, 0.3369], ["O", 0.6684, 0.051, 0.825], ["O", 0.7913, 0.9276, 0.7431], ["Si", 0.9393, 0.039, 0.7469], ["La", 0.5435, 0.8442, 0.8517], ["O", 0.258, 0.9772, 0.7542], ["La", 0.7165, 0.2239, 0.4118], ["La", 0.3494, 0.2633, 0.4533], ["O", 0.9729, 0.6061, 0.405], ["Si", 0.3894, 0.9988, 0.7775], ["O", 0.4537, 0.8431, 0.6306], ["O", 0.6119, 0.3064, 0.2517], ["O", 0.0025, 0.5188, 0.5738], ["O", 0.6421, 0.6436, 0.7258], ["Si", 0.1589, 0.7903, 0.295], ["La", 0.9186, 0.1446, 0.6288], ["O", 0.5093, 0.1915, 0.4072], ["O", 0.3153, 0.1274, 0.6352], ["La", 0.2251, 0.5462, 0.6632], ["La", 0.6044, 0.8962, 0.4698], ["La", 0.5048, 0.0623, 0.6475], ["La", 0.374, 0.7609, 0.3665], ["La", 0.1917, 0.0415, 0.8357], ["Si", 0.7542, 0.4486, 0.8349], ["N", 0.4002, 0.0228, 0.5359], ["N", 0.906, 0.7203, 0.4733], ["O", 0.6174, 0.1815, 0.5802], ["O", 0.8636, 0.5714, 0.6529], ["La", 0.7801, 0.3719, 0.6097], ["La", 0.0013, 0.4901, 0.3436], ["Si", 0.2301, 0.7673, 0.8317], ["O", 0.203, 0.7913, 0.3552], ["O", 0.4181, 0.0929, 0.8248], ["N", 0.6015, 0.8237, 0.5556], ["Si", 0.8344, 0.8078, 0.4811], ["O", 0.3514, 0.1863, 0.2334], ["N", 0.172, 0.0536, 0.466], ["O", 0.3778, 0.6164, 0.59], ["Si", 0.7218, 0.8135, 0.5819], ["O", 0.3284, 0.4327, 0.4172], ["La", 0.6317, 0.8394, 0.6818], ["Si", 0.4729, 0.18, 0.2492], ["O", 0.7665, 0.4541, 0.4586], ["Si", 0.3265, 0.8781, 0.5091], ["O", 0.0597, 0.1656, 0.4115], ["O", 0.0708, 0.8737, 0.6078], ["O", 0.2615, 0.2457, 0.8112], ["O", 0.6883, 0.2822, 0.6844], ["O", 0.3035, 0.2385, 0.7144], ["N", 0.9469, 0.1706, 0.7713], ["O", 0.5545, 0.2729, 0.5045], ["O", 0.7408, 0.7131, 0.2352], ["La", 0.5729, 0.6112, 0.3946], ["O", 0.744, 0.542, 0.2862], ["O", 0.4381, 0.4505, 0.7612], ["O", 0.4217, 0.6302, 0.7072], ["O", 0.834, 0.2473, 0.8837], ["O", 0.4961, 0.0626, 0.2272], ["O", 0.1341, 0.3968, 0.5875], ["Si", 0.2703, 0.4698, 0.369], ["La", 0.7321, 0.1741, 0.7482], ["O", 0.7663, 0.363, 0.335], ["Si", 0.0443, 0.3154, 0.7475], ["O", 0.9229, 0.5275, 0.7405], ["O", 0.1748, 0.8211, 0.5187], ["O", 0.345, 0.8669, 0.4486], ["O", 0.0699, 0.1022, 0.8888], ["O", 0.3609, 0.8576, 0.7992], ["Si", 0.6496, 0.4267, 0.4977], ["Si", 0.9791, 0.6349, 0.6944], ["O", 0.9856, 0.111, 0.3163], ["Si", 0.5019, 0.601, 0.7485], ["La", 0.7449, 0.9899, 0.3238], ["O", 0.0998, 0.1653, 0.5798], ["La", 0.6646, 0.4486, 0.7202], ["Si", 0.5487, 0.1404, 0.5255], ["O", 0.5006, 0.0436, 0.7366], ["H", 0.6697, 0.1183, 0.2361], ["H", 0.6638, 0.715, 0.234], ["H", 0.7174, 0.6252, 0.2458], ["H", 0.8113, 0.1756, 0.2235], ["H", 0.2407, 0.6499, 0.8972], ["H", 0.3908, 0.9335, 0.9013], ["H", 0.1306, 0.1834, 0.9022], ["H", 0.8859, 0.3369, 0.8883]]}, "structure_after_r2scan": {"lattice_angstrom": [[12.271, 0.0, 0.0], [-6.135, 10.627, 0.0], [0.0, 0.0, 26.523]], "sites_fractional": [["Mo", 0.1548, 0.7012, 0.0664], ["Te", 0.8288, 0.3763, 0.996], ["Te", 0.824, 0.3699, 0.1322], ["Mo", 0.3235, 0.0349, 0.0652], ["Te", 0.9907, 0.7034, 0.9972], ["Te", 0.9879, 0.703, 0.1337], ["Mo", 0.1608, 0.2043, 0.0639], ["Te", 0.8282, 0.8705, 0.9954], ["Te", 0.8253, 0.8724, 0.1318], ["Mo", 0.3235, 0.5361, 0.0635], ["Te", 0.9932, 0.207, 0.9972], ["Te", 0.9919, 0.2036, 0.1312], ["Mo", 0.4893, 0.8704, 0.0634], ["Te", 0.157, 0.5389, 0.9968], ["Te", 0.1589, 0.5358, 0.1333], ["Mo", 0.4918, 0.3749, 0.062], ["Te", 0.16, 0.0357, 0.997], ["Te", 0.1587, 0.0377, 0.1331], ["Mo", 0.6602, 0.7055, 0.0634], ["Te", 0.3233, 0.3708, 0.9947], ["Te", 0.3266, 0.3716, 0.1316], ["Mo", 0.8262, 0.0361, 0.063], ["Te", 0.4915, 0.7047, 0.9957], ["Te", 0.4917, 0.7041, 0.131], ["Mo", 0.6633, 0.2053, 0.0618], ["Te", 0.3175, 0.8655, 0.9985], ["Te", 0.324, 0.869, 0.1332], ["Mo", 0.8223, 0.537, 0.0646], ["Te", 0.4897, 0.2025, 0.9966], ["Te", 0.4965, 0.2087, 0.1279], ["Mo", 0.9922, 0.8714, 0.0648], ["Te", 0.6603, 0.5403, 0.9945], ["Te", 0.6551, 0.537, 0.1314], ["Mo", 0.992, 0.3731, 0.0646], ["Te", 0.6594, 0.0343, 0.9953], ["Te", 0.6591, 0.0368, 0.1295], ["N", 0.5182, 0.3714, 0.651], ["Si", 0.4559, 0.7636, 0.5771], ["O", 0.0267, 0.4157, 0.7817], ["N", 0.3089, 0.3581, 0.5262], ["Si", 0.9933, 0.526, 0.7903], ["O", 0.9882, 0.3231, 0.6873], ["O", 0.5348, 0.9257, 0.3045], ["O", 0.4709, 0.9648, 0.9049], ["O", 0.8028, 0.9234, 0.6185], ["La", 0.8767, 0.7477, 0.3175], ["La", 0.8711, 0.0886, 0.8608], ["O", 0.1088, 0.6485, 0.6762], ["Si", 0.3659, 0.266, 0.6567], ["O", 0.1726, 0.3378, 0.3398], ["La", 0.5142, 0.4926, 0.5837], ["La", 0.5986, 0.1774, 0.874], ["La", 0.1879, 0.0872, 0.294], ["O", 0.1738, 0.8514, 0.8591], ["Si", 0.0513, 0.0294, 0.4334], ["O", 0.8162, 0.7883, 0.5434], ["O", 0.6878, 0.0229, 0.3965], ["O", 0.6937, 0.0537, 0.6691], ["Si", 0.4626, 0.2057, 0.354], ["La", 0.1356, 0.8371, 0.4255], ["O", 0.1222, 0.6582, 0.7961], ["O", 0.5704, 0.479, 0.4775], ["O", 0.464, 0.7058, 0.4323], ["O", 0.2068, 0.538, 0.3898], ["N", 0.0983, 0.8748, 0.29], ["O", 0.64, 0.1107, 0.4872], ["N", 0.4469, 0.1011, 0.3081], ["O", 0.5559, 0.3527, 0.3336], ["O", 0.9796, 0.7604, 0.7159], ["O", 0.3254, 0.1923, 0.3633], ["O", 0.6922, 0.326, 0.7952], ["Si", 0.0367, 0.216, 0.3591], ["O", 0.7313, 0.5547, 0.808], ["O", 0.7104, 0.7709, 0.4541], ["O", 0.7369, 0.8749, 0.8603], ["La", 0.2927, 0.5341, 0.4866], ["O", 0.9997, 0.0662, 0.6938], ["O", 0.3785, 0.7812, 0.529], ["O", 0.8975, 0.2763, 0.5656], ["O", 0.7693, 0.6075, 0.3878], ["Si", 0.2088, 0.305, 0.5749], ["O", 0.2945, 0.3375, 0.6277], ["O", 0.6533, 0.6852, 0.6195], ["O", 0.5273, 0.6901, 0.7975], ["La", 0.7707, 0.7613, 0.7988], ["O", 0.2832, 0.7048, 0.8706], ["O", 0.0792, 0.6373, 0.2787], ["O", 0.1874, 0.3664, 0.7372], ["La", 0.9676, 0.6865, 0.5655], ["O", 0.0198, 0.929, 0.3871], ["O", 0.7128, 0.7892, 0.3367], ["O", 0.9305, 0.9596, 0.4734], ["Si", 0.6867, 0.3955, 0.3004], ["Si", 0.0274, 0.4044, 0.5522], ["Si", 0.4482, 0.9749, 0.2793], ["O", 0.9846, 0.9714, 0.7865], ["La", 0.2001, 0.0299, 0.5531], ["La", 0.1137, 0.9587, 0.688], ["O", 0.7209, 0.4816, 0.5528], ["O", 0.3113, 0.8494, 0.2708], ["O", 0.7601, 0.1305, 0.2509], ["Si", 0.2871, 0.3214, 0.7574], ["O", 0.9045, 0.4987, 0.8391], ["O", 0.9351, 0.2623, 0.3665], ["Si", 0.8548, 0.595, 0.431], ["O", 0.0808, 0.4352, 0.496], ["O", 0.6845, 0.393, 0.8882], ["O", 0.396, 0.5722, 0.3353], ["O", 0.6584, 0.0493, 0.825], ["O", 0.7793, 0.9288, 0.744], ["Si", 0.9289, 0.0376, 0.7479], ["La", 0.533, 0.8434, 0.8521], ["O", 0.2486, 0.9747, 0.753], ["La", 0.7272, 0.2242, 0.4108], ["La", 0.359, 0.2608, 0.4525], ["O", 0.9766, 0.6024, 0.4038], ["Si", 0.381, 0.997, 0.7755], ["O", 0.448, 0.8347, 0.6279], ["O", 0.6238, 0.3021, 0.2501], ["O", 0.0149, 0.5181, 0.5779], ["O", 0.6339, 0.6432, 0.7268], ["Si", 0.1649, 0.785, 0.2944], ["La", 0.9161, 0.1382, 0.6262], ["O", 0.5218, 0.1943, 0.4061], ["O", 0.3173, 0.1227, 0.6348], ["La", 0.2221, 0.5499, 0.66], ["La", 0.6081, 0.8969, 0.4695], ["La", 0.5009, 0.056, 0.6442], ["La", 0.3822, 0.7586, 0.3643], ["La", 0.1836, 0.0432, 0.8339], ["Si", 0.7503, 0.447, 0.8352], ["N", 0.4063, 0.0216, 0.5348], ["N", 0.9104, 0.7169, 0.4726], ["O", 0.6219, 0.1835, 0.5797], ["O", 0.8652, 0.5722, 0.6513], ["La", 0.7884, 0.3677, 0.6133], ["La", 0.0131, 0.4933, 0.3417], ["Si", 0.2231, 0.7694, 0.832], ["O", 0.2004, 0.7694, 0.3544], ["O", 0.4124, 0.0937, 0.8222], ["N", 0.6032, 0.8187, 0.5544], ["Si", 0.8408, 0.806, 0.4815], ["O", 0.3614, 0.1863, 0.234], ["N", 0.1827, 0.053, 0.4637], ["O", 0.3761, 0.6106, 0.5859], ["Si", 0.7207, 0.805, 0.5815], ["O", 0.3422, 0.4324, 0.4159], ["La", 0.6277, 0.8352, 0.6796], ["Si", 0.483, 0.1779, 0.2484], ["O", 0.7717, 0.4508, 0.4578], ["Si", 0.3321, 0.8785, 0.5065], ["O", 0.0621, 0.1614, 0.4119], ["O", 0.0732, 0.8708, 0.606], ["O", 0.2444, 0.244, 0.8078], ["O", 0.6852, 0.2814, 0.6859], ["O", 0.3001, 0.2349, 0.7132], ["N", 0.9392, 0.1715, 0.7714], ["O", 0.5578, 0.2722, 0.5039], ["O", 0.7352, 0.7076, 0.2365], ["La", 0.5806, 0.6121, 0.3949], ["O", 0.7589, 0.5394, 0.2836], ["O", 0.4261, 0.4491, 0.7605], ["O", 0.4147, 0.6306, 0.7063], ["O", 0.8241, 0.2404, 0.8884], ["O", 0.501, 0.0578, 0.226], ["O", 0.1364, 0.3896, 0.587], ["Si", 0.2802, 0.4666, 0.3679], ["La", 0.7237, 0.1676, 0.7467], ["O", 0.7774, 0.3604, 0.3337], ["Si", 0.034, 0.3131, 0.7441], ["O", 0.9165, 0.529, 0.7404], ["O", 0.1802, 0.82, 0.5161], ["O", 0.3517, 0.8699, 0.4458], ["O", 0.0606, 0.0973, 0.8902], ["O", 0.3535, 0.8575, 0.7991], ["Si", 0.6581, 0.4257, 0.4983], ["Si", 0.9766, 0.6363, 0.6943], ["O", 0.994, 0.1083, 0.3157], ["Si", 0.4924, 0.5999, 0.7484], ["La", 0.7556, 0.9875, 0.3237], ["O", 0.1002, 0.1582, 0.5793], ["La", 0.6603, 0.4477, 0.7208], ["Si", 0.5546, 0.1408, 0.5248], ["O", 0.4906, 0.0369, 0.7339], ["H", 0.6817, 0.1203, 0.237], ["H", 0.6628, 0.7076, 0.2509], ["H", 0.7209, 0.6217, 0.2441], ["H", 0.8269, 0.1997, 0.2328], ["H", 0.2344, 0.6593, 0.8998], ["H", 0.3818, 0.9339, 0.9009], ["H", 0.1171, 0.1753, 0.907], ["H", 0.8755, 0.3309, 0.8908]]}, "definitions": "The barrier for holes is the channel's valence edge less the insulator's, and that for electrons is the insulator's conduction edge less the channel's. By our own rule, the glass's valence edge passes over one filled level for every 20 anions, which in oxides usually puts it 0.2 to 0.7 eV under the highest, and with nitrogen can put it further. Its conduction edge passes over up to as many empty levels that are spread over fewer than ten atoms.", "run_times": ["r²SCAN and HSE06 on the channel in our DFT code, 2 runs (3 to 12 atoms): 17 to 235 s each on 16 vCPUs (AMD EPYC, Intel Xeon).", "melt, quench and vibrations of the glass with PET-MAD, 6 runs (101 atoms): 1,865 to 2,825 s each on 4 vCPUs (AMD EPYC).", "r²SCAN relaxation of the glass in our DFT code, 6 runs (101 atoms): 283 to 578 s each on 16 vCPUs (AMD EPYC, Intel Xeon).", "levels of the glass in our DFT code, once with HSE06 and twice with dielectric-dependent PBE0, 6 runs (101 atoms): 199 to 437 s each on 16 vCPUs (AMD EPYC, Intel Xeon).", "melt and quench of the film with PET-MAD, 16 runs (156 atoms): 2,426 to 2,718 s each on 4 vCPUs (AMD EPYC).", "relaxation of the sheet on the film with PET-MAD and D3, 16 runs (192 atoms): 566 to 838 s each on 4 vCPUs (AMD EPYC).", "r²SCAN+rVV10 relaxation of the stack in our DFT code, 16 runs (192 atoms): 123 to 572 s each on 16 vCPUs (AMD EPYC, Intel Xeon)."]}